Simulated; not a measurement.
{"formula": "ScFeSi", "space_group": "Pnma", "property": "orbital make-up of the electronic states", "method": {"name": "r²SCAN, with Löwdin's projections of the states", "program": "our DFT code", "known_error": "In our tests on 61 crystals, our DFT code and VASP agreed within 0.05 eV on a centre and 1 point on a share nine times in ten, but another choice of orbitals often changes a share by 10 to 60% of itself, and typically moves a centre by 0.1 eV, or by 0.3 for an early metal's d and 0.7 for a metal's p."}, "notes": ["Our DFT code projects the states on free atoms' orbitals, made orthogonal by Löwdin's method, and our own script averages over energy, so counts and shares are approximate.", "A shell's centre is the mean energy of the middle 80% of its filled states, over all its element's atoms, and its marks are the means around their 10% and 90% points. Its count includes its share of the bonds, so a formally empty shell has one too.", "Energies are from the Fermi level, and states are counted down to −12 eV, or −17 for Sc 3d and Si 3p. A shell may have gaps between its marks, so its centre is a mean and needn't be a level. Weight in a distant band can pull a mark far out, and the centre too.", "Densities of states are of both spins, and are converged to about 5%, except beside narrow peaks and in dips. Those at the Fermi level are averaged over about 0.1 eV, so beside a steep edge they take in its tail.", "The rest of the states lies in shells that aren't named, such as most elements' outer s, or in no orbital, as between the atoms. Most metals' empty p shells aren't projected on, so their neighbours' counts and shares take in part of that weight.", "The d shell of Sc is wide enough to take in part of the neighbours' states, so its weight in the filled states and at the Fermi level can be too high.", "The remaining notes are on the crystal's structure and ground state.", "r²SCAN can give a metal moments that are too large, or that the real one lacks, and can choose the wrong order."], "caution": "The crystal's structure or ground state is in some doubt; see the notes after the results.", "structure": {"cell": {"a": 6.606, "b": 3.662, "c": 7.627}, "sites": [["Sc", "4c", -0.0316, 0.25, 0.1769], ["Fe", "4c", 0.3676, 0.25, 0.9407], ["Si", "4c", 0.2305, 0.25, 0.6249]], "relaxed_in": "r²SCAN", "starting_structure": "a calculated one from the Materials Project"}, "values": {"filled_shells": {"Sc 3d": {"electrons_per_atom": 2.0, "centre_eV": -1.97, "lower_mark_eV": -6.0, "upper_mark_eV": -0.4}, "Fe 3d": {"electrons_per_atom": 6.8, "centre_eV": -2.49, "lower_mark_eV": -4.2, "upper_mark_eV": -0.7}, "Si 3p": {"electrons_per_atom": 3.3, "centre_eV": -3.04, "lower_mark_eV": -5.0, "upper_mark_eV": -1.0}}, "states_at_the_fermi_level_per_eV_per_atom": 0.41, "mean_states_per_eV_per_atom_in_ranges_from_the_fermi_level": {"−1.5 to 0 eV": 0.8, "−0.3 to 0 eV": 0.5, "0 to 0.3 eV": 0.57, "0 to 1.5 eV": 0.72}, "shares_at_the_fermi_level_percent": {"Fe 3d": 42, "Sc 3d": 33, "Si 3p": 18, "the rest": 7}, "states_at_the_fermi_level_per_eV_per_atom_of_its_element": {"Sc 3d": 0.4, "Fe 3d": 0.52, "Si 3p": 0.22}}, "ground_state": {"method": "r²SCAN", "program": "our DFT code", "energy_above_hull_meV_per_atom": 0, "magnetic_order": "antiferromagnetic"}, "notes_on_the_results": {"notes": ["Within 1.5 eV of the Fermi level the density of states, per eV and atom and averaged over about 0.1 eV, is highest (1.03) at +1.25 eV. Within 1.5 eV of the Fermi level it is lowest (0.41) at the Fermi level.", "The remaining notes are on the crystal's structure and ground state.", "The crystal's relaxation moved far from the starting structure.", "In its magnetic order, a distortion shifts atoms by up to 0.02 Å, which is averaged out in the structure that is given."]}, "run_times": {"this_property": ["Our DFT code, r²SCAN single point with density of states (24 atoms, 160 k-points, 882-point k-mesh for the density of states, spin-polarised): 6.3 min on 16 vCPUs (Intel Xeon)."]}}